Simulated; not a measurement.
{"formula": "Lu4Hf3O12", "space_group": "P-1", "property": "Bader charges", "method": {"name": "r²SCAN, with Bader's analysis of the density", "program": "our DFT code", "known_error": "In our tests on over 100 crystals, our DFT code's and VASP's mean charges of an element differed by 0.01 e in the median, and by about 0.3 e at most, in perchlorates, where our DFT code's match a calculation with all the electrons."}, "notes": ["A Bader charge is not an oxidation state: in a salt it's usually smaller, and in an alloy it also counts how the atoms share the space.", "Our own script averages the atoms' charges, and gives any maximum of the density on a bond between two like atoms of a non-metal or metalloid to those atoms.", "The values leave out spin–orbit coupling.", "The remaining notes are on the crystal's structure and ground state.", "The gap in r²SCAN is typically 20 to 30% too narrow, by our tests.", "With spin–orbit coupling a gap in r²SCAN is usually too narrow, so it needn't be nearer the real one than the gap without."], "caution": "The crystal's structure or ground state is in some doubt; see the notes after the results.", "structure": {"cell": {"a": 6.264, "b": 6.342, "c": 12.571, "alpha": 99.37, "beta": 99.27, "gamma": 99.38}, "sites": [["Lu", "2i", 0.1112, 0.1346, 0.403], ["Lu", "2i", 0.1888, 0.3897, 0.6822], ["Lu", "2i", 0.2014, 0.3893, 0.1817], ["Lu", "2i", 0.3584, 0.6904, 0.9468], ["Hf", "2i", 0.1084, 0.143, 0.9059], ["Hf", "2i", 0.3536, 0.6744, 0.4468], ["Hf", "2i", 0.4931, 0.9942, 0.7478], ["O", "2i", 0.0701, 0.4158, 0.8419], ["O", "2i", 0.0694, 0.8314, 0.9626], ["O", "2i", 0.0886, 0.8195, 0.4623], ["O", "2i", 0.0898, 0.4306, 0.3424], ["O", "2i", 0.1787, 0.0564, 0.7146], ["O", "2i", 0.1824, 0.0387, 0.2037], ["O", "2i", 0.3141, 0.4085, 0.0309], ["O", "2i", 0.3267, 0.4248, 0.5357], ["O", "2i", 0.4216, 0.6944, 0.2908], ["O", "2i", 0.4246, 0.681, 0.7783], ["O", "2i", 0.4279, 0.0813, 0.9066], ["O", "2i", 0.4662, 0.1081, 0.4113]], "relaxed_in": "r²SCAN", "starting_structure": "a calculated one from the Materials Project"}, "values": {"mean_charges_e": {"Lu": 2.21, "Hf": 2.71, "O": -1.41}, "mean_basin_volumes_Å3": {"Lu": 11.7, "Hf": 10.2, "O": 13.4}}, "ground_state": {"method": "r²SCAN", "program": "our DFT code", "energy_above_hull_meV_per_atom": 0, "magnetic_order": "none"}, "notes_on_the_results": {"notes": ["The remaining notes are on the crystal's structure and ground state.", "The ground state's band edges weren't searched for again with spin–orbit coupling, so its gap with that may be too wide."]}, "run_times": {"this_property": ["Our DFT code, r²SCAN single point with Bader charges (38 atoms, 100 k-points): 63 s on 16 vCPUs (AMD EPYC)."]}}